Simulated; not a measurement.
{"material": "amorphous Ge₃₅Sb₂₀Se₄₅", "family": "selector and phase-change alloys", "design": {"base": "Se", "second": "Sb", "second_percent": 20, "third": "Ge", "third_percent": 35, "fourth": null, "fourth_percent": 0}, "nominal_atomic_percent": {"Ge": 35.0, "Sb": 20.0, "Se": 45.0}, "method": "One cell of this glass, which learned potentials quenched from the melt and DFT then relaxed. One cell's values scatter about the glass's. The melts were cooled under a load, which was chosen to bring six trial glasses near their measured densities. So fast a quench leaves more disorder than a real glass has, and the composition may really crystallise or unmix. VASP then calculated the cells in r²SCAN+rVV10 at one k-point, without spin. A cell counts as relaxed if no force is over 0.15 eV/Å. A learned potential proposes how the ions follow a strain or a field, and directions in which it slides are pinned. That can leave one cell's modulus a fifth too high. The moduli are Voigt's averages, an upper bound. Neighbours are counted within 0.4 Å of the sum of their covalent radii but not across four-membered rings, and their means are over the atoms. The mean bond length averages each kind of bond's median. The formation energy is from the elements' crystals and molecules, whose runs had their own cutoff and k-meshes, with no correction. The electrons' responses are plain r²SCAN's. The spectrum is of independent electrons on a finer mesh, with the empty bands raised by HSE06's shift. Tauc's line is fitted where α is 100,000 to 400,000 per cm. The index is at 1550 nm, from that spectrum alone. The index leaves out the defects' absorption, below the Tauc gap or under 0.25 eV in r²SCAN. A nearly gapless cell's index can be a fifth from the others'.", "check_against_measurements": {"summary": "Against measurements on chalcogenide films and glasses, this method's mean error, and its root-mean-square error in a change, were: density 3% low and 4% (32 cases, and 1 with no value); Young's modulus 14% low and 20% (32 cases); index 7% high and 11% (18 cases); dielectric constant κ 4% high and 24% (8 cases, and 2 with no value); Tauc gap 22% low and 29% (27 cases). Over amorphous materials of all sorts, they were 1% high and 2% for 50 bond lengths, and 1% high and 13% for 53 coordination numbers. Between like materials the Tauc gap did no better than predicting no change. There were too few cases to judge dielectric constant κ. No formation energy or thermal conductivity was compared.", "properties": {"density": {"bar": "met", "least_change_taken_as_resolved": "10%"}, "Young's modulus": {"bar": "missed, with an error in a change of 20%, against a bar of 13% and 44% for predicting no change", "least_change_taken_as_resolved": "22%"}, "refractive index": {"bar": "missed, with an error in a change of 11%, against a bar of 3.5% and 22% for predicting no change", "least_change_taken_as_resolved": "13%"}, "mean bond length": {"bar": "missed, with an error in a change of 2.7% among films, against a bar of 2% and 22% for predicting no change", "least_change_taken_as_resolved": "4%"}, "mean coordination number": {"bar": "missed, with an error in a change of 13% (15% among films), against a bar of 10% and 69% for predicting no change", "least_change_taken_as_resolved": "17%"}}, "failed": {"Tauc gap, between like materials": "an error in a change of 29%, against a bar of 9% and 24% for predicting no change"}}, "atoms_in_the_cell": {"Ge": 35, "Sb": 20, "Se": 45}, "density_g_per_cm3": 5.036, "youngs_modulus_gpa": 28.488, "mean_coordination": 3.0, "mean_bond_length_angstrom": 2.555, "formation_energy_ev_per_atom": -0.085, "refractive_index": 4.03, "tauc_gap_ev": 0.732, "bulk_modulus_gpa": 20.913, "shear_modulus_gpa": 11.189, "hse06_gap_between_levels_at_gamma_ev": 0.627, "failures": ["It gave no response to a field. Its ε∞ was very uneven or far too large, as a level in the gap can make it, and is left out."], "structure_from_the_learned_potential": {"cubic_cell_side_angstrom": 14.036, "positions_angstrom": {"Ge": [[13.569, 10.506, 1.378], [2.923, 7.3, 8.829], [4.395, 6.001, 10.437], [0.773, 6.707, 0.262], [0.806, 6.128, 8.379], [2.492, 13.283, 6.239], [10.029, 13.932, 9.684], [6.272, 5.44, 8.882], [5.493, 4.996, 0.243], [2.727, 11.93, 9.396], [9.091, 3.381, 8.492], [1.551, 12.474, 13.217], [12.137, 8.148, 10.183], [1.936, 9.586, 9.401], [3.242, 5.813, 5.373], [8.539, 2.368, 0.98], [11.702, 1.396, 12.869], [0.975, 5.047, 6.146], [8.107, 1.042, 4.458], [7.806, 11.932, 11.957], [12.005, 8.397, 3.865], [7.569, 6.581, 11.902], [11.884, 4.447, 0.948], [5.374, 8.166, 3.438], [0.791, 9.13, 13.832], [7.723, 12.918, 1.504], [8.614, 6.87, 1.702], [1.325, 2.62, 5.912], [6.506, 5.526, 6.41], [13.812, 5.572, 4.001], [10.115, 6.279, 6.3], [1.291, 4.689, 2.0], [11.029, 0.233, 2.637], [1.515, 13.195, 2.761], [9.814, 8.715, 7.146]], "Sb": [[6.452, 11.447, 4.914], [11.706, 5.661, 11.041], [0.685, 13.714, 9.221], [12.979, 12.324, 11.058], [13.922, 4.197, 9.96], [5.791, 1.655, 13.029], [14.025, 9.635, 11.278], [4.43, 7.491, 14.029], [8.605, 10.957, 3.059], [14.005, 12.416, 6.65], [13.869, 1.281, 3.099], [7.144, 9.419, 6.846], [12.866, 7.759, 7.651], [6.86, 0.059, 7.15], [6.19, 10.735, 10.146], [9.867, 9.631, 10.137], [11.287, 11.741, 8.81], [3.767, 3.02, 0.458], [4.38, 1.305, 10.498], [1.891, 3.684, 12.159]], "Se": [[8.621, 4.325, 6.022], [12.511, 6.443, 13.491], [2.008, 1.018, 11.618], [6.58, 4.374, 12.215], [13.995, 3.138, 0.503], [13.285, 12.616, 0.451], [4.404, 10.244, 3.886], [9.29, 7.143, 13.34], [3.321, 3.793, 9.881], [6.729, 8.562, 1.505], [0.295, 7.951, 4.049], [8.209, 0.162, 11.211], [5.811, 8.279, 11.949], [2.769, 10.326, 13.922], [9.759, 13.842, 0.533], [2.152, 2.594, 3.642], [10.327, 3.395, 13.307], [6.664, 3.074, 8.852], [8.3, 6.518, 9.613], [6.274, 12.302, 13.771], [9.346, 0.967, 7.573], [11.217, 6.09, 4.05], [2.889, 1.419, 7.244], [7.216, 4.803, 1.906], [3.579, 6.632, 3.065], [2.362, 6.501, 12.43], [4.097, 11.98, 7.433], [2.782, 13.768, 0.851], [0.727, 9.9, 7.354], [3.493, 13.398, 4.131], [11.647, 5.248, 7.769], [11.647, 1.521, 10.359], [4.91, 4.088, 5.461], [7.73, 11.868, 8.276], [11.468, 9.385, 1.784], [6.554, 0.632, 2.607], [13.373, 1.263, 5.736], [4.328, 12.359, 11.134], [9.651, 13.052, 4.403], [7.142, 7.373, 4.898], [9.947, 2.437, 3.151], [9.787, 10.832, 12.555], [10.92, 9.902, 5.315], [0.861, 10.954, 3.316], [3.871, 7.731, 6.658]]}}, "structure_relaxed_by_dft": {"cubic_cell_side_angstrom": 14.116, "positions_angstrom": {"Ge": [[13.61, 10.544, 1.393], [2.944, 7.262, 8.835], [4.401, 5.974, 10.48], [0.797, 6.701, 0.23], [0.822, 6.088, 8.313], [2.543, 13.284, 6.277], [10.057, 14.04, 9.823], [6.255, 5.465, 8.885], [5.667, 5.06, 0.206], [2.802, 11.883, 9.475], [9.134, 3.466, 8.566], [1.625, 12.507, 13.346], [12.265, 8.187, 10.201], [1.962, 9.558, 9.398], [3.288, 5.783, 5.353], [8.637, 2.541, 1.109], [11.665, 1.434, 13.268], [1.024, 4.976, 6.092], [7.981, 1.055, 4.764], [7.91, 12.057, 12.083], [12.044, 8.422, 3.89], [7.606, 6.689, 11.893], [11.902, 4.569, 0.977], [5.409, 8.113, 3.429], [0.792, 9.156, 13.965], [7.765, 13.124, 1.585], [8.751, 7.052, 1.583], [1.419, 2.548, 5.848], [6.524, 5.539, 6.406], [13.818, 5.524, 3.967], [10.095, 6.347, 6.347], [1.271, 4.632, 2.029], [11.057, 0.392, 2.821], [1.521, 13.171, 2.808], [9.814, 8.804, 7.179]], "Sb": [[6.402, 11.5, 4.877], [11.789, 5.682, 11.078], [0.785, 13.703, 9.291], [13.086, 12.358, 11.077], [13.94, 4.174, 9.889], [5.63, 1.759, 13.016], [0.051, 9.662, 11.318], [4.491, 7.546, 14.056], [8.694, 11.177, 3.137], [0.033, 12.435, 6.766], [13.929, 1.158, 3.095], [7.136, 9.505, 6.828], [12.958, 7.761, 7.636], [6.825, 0.163, 7.317], [6.402, 10.839, 10.182], [9.982, 9.696, 10.214], [11.322, 11.862, 8.868], [3.758, 3.203, 0.358], [4.159, 1.191, 10.665], [1.798, 3.789, 12.126]], "Se": [[8.676, 4.338, 6.09], [12.599, 6.532, 13.486], [1.839, 1.085, 11.846], [6.827, 4.457, 12.292], [13.999, 3.207, 0.522], [13.393, 12.67, 0.444], [4.419, 10.185, 3.864], [9.332, 7.413, 13.281], [3.291, 3.749, 9.918], [6.718, 8.577, 1.451], [0.243, 7.908, 4.051], [8.202, 0.202, 11.307], [5.713, 8.253, 11.88], [2.776, 10.359, 0.056], [9.93, 13.9, 0.662], [2.187, 2.488, 3.561], [10.321, 3.482, 13.409], [6.728, 3.111, 8.964], [8.237, 6.709, 9.564], [6.367, 12.396, 13.914], [9.388, 1.024, 7.706], [11.16, 6.171, 4.096], [2.985, 1.377, 7.195], [7.407, 4.906, 1.889], [3.573, 6.596, 3.046], [2.323, 6.583, 12.409], [4.144, 11.982, 7.492], [2.775, 13.866, 0.921], [0.817, 9.901, 7.31], [3.506, 13.356, 4.152], [11.685, 5.325, 7.797], [11.789, 1.335, 10.701], [4.972, 4.06, 5.413], [7.817, 11.98, 8.21], [11.512, 9.395, 1.789], [6.556, 0.684, 2.748], [13.486, 1.256, 5.739], [4.428, 12.28, 11.209], [9.606, 13.224, 4.564], [7.207, 7.422, 4.913], [10.188, 2.657, 3.08], [9.989, 11.06, 12.576], [11.027, 9.969, 5.371], [0.849, 10.912, 3.323], [3.953, 7.685, 6.646]]}}, "run_times": ["melt and quench on a learned NEP in LAMMPS, and an anneal on PET-MAD-S 1.6, 6 runs (100 atoms): 1,233 to 1,343 s each on 4 vCPUs (AMD EPYC).", "r²SCAN+rVV10 relaxation in VASP, 6 runs (100 atoms): 557 to 1,734 s each on 16 vCPUs (AMD EPYC).", "r²SCAN response to a field in VASP, 4 runs (100 atoms): 2,165 to 5,392 s each on 16 vCPUs (AMD EPYC).", "r²SCAN+rVV10 force constants in VASP, 4 runs (100 atoms): 518 to 764 s each on 16 vCPUs (AMD EPYC).", "r²SCAN+rVV10 elastic constants in VASP, 6 runs (100 atoms): 905 to 1,393 s each on 16 vCPUs (AMD EPYC).", "HSE06 levels in VASP, 4 runs (100 atoms): 218 to 259 s each on 16 vCPUs (AMD EPYC).", "r²SCAN optical spectrum in VASP, 4 runs (100 atoms): 430 to 643 s each on 16 vCPUs (AMD EPYC, Intel Xeon)."]}